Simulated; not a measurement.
{"series": "Capture at the (0/-1) level of Mg_Ga in zinc-blende GaAs, alone and with a neighbouring defect", "what_changes": "the neighbour", "about": "These values are gathered from the members' own records, and the series may have further members that aren't given here. A pair of members is compared in the methods that have both. The methods disagree on it if two put it in opposite orders, each by more than any stated margin, and it's otherwise too close to tell if one is within that margin. Signs are counted likewise. A percentage is null where the mean size is within the margin. Agreement between methods doesn't show that they're right.", "quantities": [{"quantity": "the level above the valence band, in eV", "methods_and_checks": ["DFT, in supercells of 120 to 224 sites, with the screened hybrid HSE06, r²SCAN with 1/ε∞ of exact exchange (DD-r²SCAN), the middle-range hybrid HISS and plain r²SCAN. Each has its own band edges and its own curves, along the line between the two charges' minima. A small v is a vacancy. HSE06's levels passed their lab check, missing 55 measured ones, mostly in Si, Ge and GaN, by 0.13 eV on average (10% of the gap), while HISS's and r²SCAN's failed it. HSE06's differences within a host missed by 0.14 eV, nearly their own mean size, its only three in oxides were about 0.4 eV too shallow, and no gate oxide or silicon nitride was checked."], "members": [{"member": "Mg_Ga–v_As", "note": "Its own record has further notes.", "HSE06": 1.0, "DD-r²SCAN": 0.95, "HISS": 1.26, "r²SCAN": 0.72}, {"member": "Mg_Ga–O_As", "HSE06": 1.23, "DD-r²SCAN": 1.16, "HISS": 1.43, "r²SCAN": 0.94}, {"member": "Mg_Ga–Si_As", "note": "Its own record has further notes.", "HSE06": 0.17, "DD-r²SCAN": 0.15}, {"member": "Ga_As–Mg_Ga", "DD-r²SCAN": 0.31, "r²SCAN": 0.17}, {"member": "As_Ga–Mg_Ga", "HSE06": 1.06, "HISS": 1.27, "r²SCAN": 0.8}]}, {"quantity": "the mean of the two charges' relaxation energies, in eV", "methods_and_checks": ["DFT, in supercells of 120 to 224 sites, with the screened hybrid HSE06, r²SCAN with 1/ε∞ of exact exchange (DD-r²SCAN), the middle-range hybrid HISS and plain r²SCAN. Each has its own band edges and its own curves, along the line between the two charges' minima. A small v is a vacancy. These missed their lab check: 20 in HSE06, mostly in GaN, were too large by 0.17 eV on average (53% of their mean), as an offset and not a factor, though changes within a host were good to 28%."], "members": [{"member": "Mg_Ga–v_As", "note": "Its own record has further notes."}, {"member": "Mg_Ga–O_As", "note": "HSE06's and r²SCAN's rest on an extended curve."}, {"member": "Mg_Ga–Si_As", "note": "Its own record has further notes."}, {"member": "Ga_As–Mg_Ga", "note": "HSE06's and DD-r²SCAN's rest on an extended curve."}, {"member": "As_Ga–Mg_Ga"}]}, {"quantity": "the classical barrier to capturing an electron, in eV, where the level is in the gap and the curves give one under 2.5", "methods_and_checks": ["DFT, in supercells of 120 to 224 sites, with the screened hybrid HSE06, r²SCAN with 1/ε∞ of exact exchange (DD-r²SCAN), the middle-range hybrid HISS and plain r²SCAN. Each has its own band edges and its own curves, along the line between the two charges' minima. A small v is a vacancy. These missed their lab check: half of 16 in HSE06 were 0.12 to 2.3 eV where the measured activation energy is under 0.09, so a high one doesn't show that the real capture is slow."], "members": [{"member": "Mg_Ga–v_As", "note": "Its own record has further notes. HSE06's, DD-r²SCAN's, HISS's and r²SCAN's rest on an extended curve.", "HSE06": 0.01, "DD-r²SCAN": 0.01, "HISS": 0.0, "r²SCAN": 0.03}, {"member": "Mg_Ga–O_As", "HSE06": 0.07, "DD-r²SCAN": 0.04, "HISS": 0.02}, {"member": "Mg_Ga–Si_As", "note": "Its own record has further notes. HSE06's is 1.3 to 2.0, by where the extension begins. DD-r²SCAN's and r²SCAN's rest on an extended curve. In HSE06 the range of the electron's barrier includes an extension from a point at which two orbitals seem to mix, which tends to be too high."}, {"member": "Ga_As–Mg_Ga"}, {"member": "As_Ga–Mg_Ga", "r²SCAN": 0.0}]}, {"quantity": "the classical barrier to capturing a hole, in eV, where the level is in the gap and the curves give one under 2.5", "methods_and_checks": ["DFT, in supercells of 120 to 224 sites, with the screened hybrid HSE06, r²SCAN with 1/ε∞ of exact exchange (DD-r²SCAN), the middle-range hybrid HISS and plain r²SCAN. Each has its own band edges and its own curves, along the line between the two charges' minima. A small v is a vacancy. These missed their lab check: half of 16 in HSE06 were 0.12 to 2.3 eV where the measured activation energy is under 0.09, so a high one doesn't show that the real capture is slow."], "members": [{"member": "Mg_Ga–v_As", "note": "Its own record has further notes. HISS's rests on an extended curve."}, {"member": "Mg_Ga–O_As", "note": "HSE06's is 0.3 to 0.4, by where the extension begins. HISS's and r²SCAN's rest on an extended curve."}, {"member": "Mg_Ga–Si_As", "note": "Its own record has further notes. HSE06's, DD-r²SCAN's, HISS's and r²SCAN's rest on an extended curve.", "HSE06": 0.02, "DD-r²SCAN": 0.04, "HISS": 0.0, "r²SCAN": 0.01}, {"member": "Ga_As–Mg_Ga", "note": "HSE06's, DD-r²SCAN's, HISS's and r²SCAN's rest on an extended curve.", "HSE06": 0.06, "r²SCAN": 0.06}, {"member": "As_Ga–Mg_Ga", "note": "HSE06's, DD-r²SCAN's and r²SCAN's rest on an extended curve."}]}]}